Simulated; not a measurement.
{"formula": "KBS4O12Cl4", "space_group": "Cc", "property": "Raman spectrum", "method": {"name": "harmonic modes at Γ, from force constants, Born charges and Raman tensors by perturbation theory in r²SCAN, with Placzek's formula for a powder's areas at 532 nm and 300 K, off resonance", "program": "The DFT code, with our own scripts for the modes, their symmetries and their areas", "known_error": "In our tests on 40 insulators, half of 110 measured Raman lines were met within 1.4%, and nine in ten within 7%; the line of largest area was the one that is measured strongest in 8 of 10 crystals (whose spectra we took from memory), and no efficiency was set against a measured one."}, "notes": ["Strongest means of largest area. Widths aren't calculated, and a narrow line may stand taller.", "A mode whose frequency is imaginary or zero has no Raman strength.", "Only a few kinds of bond are examined in naming a mode's motion, so it may also stretch others.", "A negative frequency is an imaginary one.", "Stability away from Γ wasn't calculated.", "The remaining notes are on the crystal's structure and ground state.", "The gap in r²SCAN is typically 20 to 30% too narrow, by our tests."], "caution": "Some of these results are doubtful; see the notes after them.", "values": {"lines_allowed_by_symmetry": 129, "strongest_line_cm-1": 392, "strongest_line_percent_of_area": 9, "strongest_line_efficiency_1e-9_per_cm_per_sr": 29, "total_efficiency_1e-9_per_cm_per_sr": 310, "lines": [{"frequency_cm-1": -8, "symmetry": "A″", "area_percent_of_strongest": null, "kinetic_energy_and_motion": "Cl 60%, O 28%; turns BS₄O₁₂Cl₄ groups"}, {"frequency_cm-1": 14, "symmetry": "A′", "area_percent_of_strongest": null, "kinetic_energy_and_motion": "Cl 65%, O 29%; bends BS₄O₁₂Cl₄ groups"}, {"frequency_cm-1": 26, "symmetry": "A′", "area_percent_of_strongest": null, "kinetic_energy_and_motion": "Cl 45%, O 30%, S 20%; turns BS₄O₁₂Cl₄ groups"}, {"frequency_cm-1": 29, "symmetry": "A″", "area_percent_of_strongest": null, "kinetic_energy_and_motion": "O 44%, Cl 31%, S 17%; bends BS₄O₁₂Cl₄ groups"}, {"frequency_cm-1": 30, "symmetry": "A′", "area_percent_of_strongest": null, "kinetic_energy_and_motion": "Cl 40%, O 38%, S 20%; turns BS₄O₁₂Cl₄ groups"}, {"frequency_cm-1": 32, "symmetry": "A″", "area_percent_of_strongest": null, "kinetic_energy_and_motion": "O 38%, Cl 38%, S 20%; turns BS₄O₁₂Cl₄ groups"}, {"frequency_cm-1": 35, "symmetry": "A″", "area_percent_of_strongest": null, "kinetic_energy_and_motion": "Cl 43%, O 40%; bends BS₄O₁₂Cl₄ groups"}, {"frequency_cm-1": 36, "symmetry": "A′", "area_percent_of_strongest": null, "kinetic_energy_and_motion": "Cl 51%, O 37%; bends BS₄O₁₂Cl₄ groups"}, {"frequency_cm-1": 38, "symmetry": "A′", "area_percent_of_strongest": null, "kinetic_energy_and_motion": "O 46%, Cl 27%, S 24%"}, {"frequency_cm-1": 39, "symmetry": "A″", "area_percent_of_strongest": null, "kinetic_energy_and_motion": "Cl 46%, O 38%; bends BS₄O₁₂Cl₄ groups"}, {"frequency_cm-1": 45, "symmetry": "A″", "area_percent_of_strongest": null, "kinetic_energy_and_motion": "O 44%, Cl 31%, S 23%"}, {"frequency_cm-1": 45, "symmetry": "A′", "area_percent_of_strongest": null, "kinetic_energy_and_motion": "Cl 43%, O 36%, S 20%"}, {"frequency_cm-1": 48, "symmetry": "A″", "area_percent_of_strongest": null, "kinetic_energy_and_motion": "O 42%, Cl 40%; bends BS₄O₁₂Cl₄ groups"}, {"frequency_cm-1": 53, "symmetry": "A′", "area_percent_of_strongest": 8, "kinetic_energy_and_motion": "O 43%, Cl 42%"}, {"frequency_cm-1": 54, "symmetry": "A″", "area_percent_of_strongest": 12, "kinetic_energy_and_motion": "Cl 52%, O 28%, S 18%"}, {"frequency_cm-1": 55, "symmetry": "A′", "area_percent_of_strongest": 18, "kinetic_energy_and_motion": "O 57%, Cl 25%; bends BS₄O₁₂Cl₄ groups"}, {"frequency_cm-1": 56, "symmetry": "A″", "area_percent_of_strongest": 24, "kinetic_energy_and_motion": "O 47%, Cl 40%; bends BS₄O₁₂Cl₄ groups"}, {"frequency_cm-1": 56, "symmetry": "A′", "area_percent_of_strongest": 12, "kinetic_energy_and_motion": "Cl 49%, O 42%; bends BS₄O₁₂Cl₄ groups"}, {"frequency_cm-1": 58, "symmetry": "A″", "area_percent_of_strongest": 4, "kinetic_energy_and_motion": "Cl 45%, O 41%; bends BS₄O₁₂Cl₄ groups"}, {"frequency_cm-1": 62, "symmetry": "A′", "area_percent_of_strongest": 14, "kinetic_energy_and_motion": "Cl 48%, O 42%; bends BS₄O₁₂Cl₄ groups"}, {"frequency_cm-1": 63, "symmetry": "A″", "area_percent_of_strongest": 9, "kinetic_energy_and_motion": "O 46%, Cl 46%; bends BS₄O₁₂Cl₄ groups"}, {"frequency_cm-1": 67, "symmetry": "A″", "area_percent_of_strongest": 23, "kinetic_energy_and_motion": "Cl 58%, O 33%; bends BS₄O₁₂Cl₄ groups"}, {"frequency_cm-1": 67, "symmetry": "A′", "area_percent_of_strongest": 23, "kinetic_energy_and_motion": "O 45%, Cl 45%; bends BS₄O₁₂Cl₄ groups"}, {"frequency_cm-1": 68, "symmetry": "A′", "area_percent_of_strongest": 16, "kinetic_energy_and_motion": "Cl 52%, O 36%; bends BS₄O₁₂Cl₄ groups"}, {"frequency_cm-1": 72, "symmetry": "A″", "area_percent_of_strongest": 10, "kinetic_energy_and_motion": "O 64%, Cl 20%; bends BS₄O₁₂Cl₄ groups"}, {"frequency_cm-1": 73, "symmetry": "A′", "area_percent_of_strongest": 10, "kinetic_energy_and_motion": "O 68%, Cl 16%; bends BS₄O₁₂Cl₄ groups"}, {"frequency_cm-1": 77, "symmetry": "A″", "area_percent_of_strongest": 17, "kinetic_energy_and_motion": "O 50%, Cl 32%, S 16%; bends BS₄O₁₂Cl₄ groups"}, {"frequency_cm-1": 97, "symmetry": "A″", "area_percent_of_strongest": 2, "kinetic_energy_and_motion": "K 84%"}, {"frequency_cm-1": 100, "symmetry": "A′", "area_percent_of_strongest": "<1", "kinetic_energy_and_motion": "K 85%"}, {"frequency_cm-1": 114, "symmetry": "A′", "area_percent_of_strongest": "<1", "kinetic_energy_and_motion": "K 37%, O 36%, Cl 21%; bends BS₄O₁₂Cl₄ groups"}, {"frequency_cm-1": 114, "symmetry": "A″", "area_percent_of_strongest": "<1", "kinetic_energy_and_motion": "K 47%, Cl 25%, O 22%"}, {"frequency_cm-1": 123, "symmetry": "A″", "area_percent_of_strongest": 4, "kinetic_energy_and_motion": "O 53%, K 24%; bends BS₄O₁₂Cl₄ groups"}, {"frequency_cm-1": 123, "symmetry": "A′", "area_percent_of_strongest": 7, "kinetic_energy_and_motion": "K 47%, O 28%, Cl 18%"}, {"frequency_cm-1": 127, "symmetry": "A′", "area_percent_of_strongest": 7, "kinetic_energy_and_motion": "O 43%, Cl 27%, K 21%; bends BS₄O₁₂Cl₄ groups"}, {"frequency_cm-1": 131, "symmetry": "A″", "area_percent_of_strongest": 4, "kinetic_energy_and_motion": "O 47%, Cl 27%, K 15%; bends BS₄O₁₂Cl₄ groups"}, {"frequency_cm-1": 133, "symmetry": "A′", "area_percent_of_strongest": 15, "kinetic_energy_and_motion": "O 51%, Cl 26%, S 15%; bends BS₄O₁₂Cl₄ groups"}, {"frequency_cm-1": 135, "symmetry": "A″", "area_percent_of_strongest": 2, "kinetic_energy_and_motion": "O 53%, K 21%, S 16%; bends BS₄O₁₂Cl₄ groups"}, {"frequency_cm-1": 137, "symmetry": "A″", "area_percent_of_strongest": 1, "kinetic_energy_and_motion": "K 51%, O 24%, Cl 15%"}, {"frequency_cm-1": 146, "symmetry": "A′", "area_percent_of_strongest": 10, "kinetic_energy_and_motion": "K 46%, O 38%"}, {"frequency_cm-1": 172, "symmetry": "A′", "area_percent_of_strongest": 15, "kinetic_energy_and_motion": "Cl 42%, O 41%; bends BS₄O₁₂Cl₄ groups"}, {"frequency_cm-1": 173, "symmetry": "A″", "area_percent_of_strongest": 5, "kinetic_energy_and_motion": "Cl 42%, O 37%; bends BS₄O₁₂Cl₄ groups"}, {"frequency_cm-1": 185, "symmetry": "A′", "area_percent_of_strongest": 9, "kinetic_energy_and_motion": "O 46%, Cl 30%, S 17%; bends BS₄O₁₂Cl₄ groups"}, {"frequency_cm-1": 185, "symmetry": "A″", "area_percent_of_strongest": 11, "kinetic_energy_and_motion": "O 47%, Cl 28%, S 17%; bends BS₄O₁₂Cl₄ groups"}, {"frequency_cm-1": 203, "symmetry": "A′", "area_percent_of_strongest": 19, "kinetic_energy_and_motion": "O 55%, Cl 30%; bends BS₄O₁₂Cl₄ groups"}, {"frequency_cm-1": 204, "symmetry": "A″", "area_percent_of_strongest": 2, "kinetic_energy_and_motion": "O 54%, Cl 32%; bends BS₄O₁₂Cl₄ groups"}, {"frequency_cm-1": 210, "symmetry": "A″", "area_percent_of_strongest": 3, "kinetic_energy_and_motion": "O 66%, Cl 17%; bends BS₄O₁₂Cl₄ groups"}, {"frequency_cm-1": 212, "symmetry": "A′", "area_percent_of_strongest": 12, "kinetic_energy_and_motion": "O 65%, Cl 16%; bends BS₄O₁₂Cl₄ groups"}, {"frequency_cm-1": 258, "symmetry": "A′", "area_percent_of_strongest": 15, "kinetic_energy_and_motion": "O 88%; bends BS₄O₁₂Cl₄ groups"}, {"frequency_cm-1": 260, "symmetry": "A″", "area_percent_of_strongest": 3, "kinetic_energy_and_motion": "O 88%; bends BS₄O₁₂Cl₄ groups"}, {"frequency_cm-1": 271, "symmetry": "A″", "area_percent_of_strongest": "<1", "kinetic_energy_and_motion": "O 86%; bends BS₄O₁₂Cl₄ groups"}, {"frequency_cm-1": 273, "symmetry": "A′", "area_percent_of_strongest": 3, "kinetic_energy_and_motion": "O 86%; bends BS₄O₁₂Cl₄ groups"}, {"frequency_cm-1": 306, "symmetry": "A′", "area_percent_of_strongest": 9, "kinetic_energy_and_motion": "O 77%, Cl 18%; bends BS₄O₁₂Cl₄ groups"}, {"frequency_cm-1": 307, "symmetry": "A″", "area_percent_of_strongest": 3, "kinetic_energy_and_motion": "O 77%, Cl 17%; bends BS₄O₁₂Cl₄ groups"}, {"frequency_cm-1": 310, "symmetry": "A′", "area_percent_of_strongest": 7, "kinetic_energy_and_motion": "O 77%, Cl 17%; bends BS₄O₁₂Cl₄ groups"}, {"frequency_cm-1": 311, "symmetry": "A″", "area_percent_of_strongest": 2, "kinetic_energy_and_motion": "O 78%, Cl 17%; bends BS₄O₁₂Cl₄ groups"}, {"frequency_cm-1": 330, "symmetry": "A″", "area_percent_of_strongest": 6, "kinetic_energy_and_motion": "O 72%; bends BS₄O₁₂Cl₄ groups"}, {"frequency_cm-1": 330, "symmetry": "A′", "area_percent_of_strongest": 5, "kinetic_energy_and_motion": "O 71%; bends BS₄O₁₂Cl₄ groups"}, {"frequency_cm-1": 334, "symmetry": "A′", "area_percent_of_strongest": 9, "kinetic_energy_and_motion": "O 75%; bends BS₄O₁₂Cl₄ groups"}, {"frequency_cm-1": 335, "symmetry": "A″", "area_percent_of_strongest": 6, "kinetic_energy_and_motion": "O 73%; bends BS₄O₁₂Cl₄ groups"}, {"frequency_cm-1": 350, "symmetry": "A′", "area_percent_of_strongest": 15, "kinetic_energy_and_motion": "O 72%; bends BS₄O₁₂Cl₄ groups"}, {"frequency_cm-1": 351, "symmetry": "A″", "area_percent_of_strongest": 1, "kinetic_energy_and_motion": "O 74%; bends BS₄O₁₂Cl₄ groups"}, {"frequency_cm-1": 359, "symmetry": "A′", "area_percent_of_strongest": 2, "kinetic_energy_and_motion": "O 76%; bends BS₄O₁₂Cl₄ groups"}, {"frequency_cm-1": 359, "symmetry": "A″", "area_percent_of_strongest": 3, "kinetic_energy_and_motion": "O 76%; bends BS₄O₁₂Cl₄ groups"}, {"frequency_cm-1": 379, "symmetry": "A′", "area_percent_of_strongest": 15, "kinetic_energy_and_motion": "O 56%, Cl 35%; bends BS₄O₁₂Cl₄ groups"}, {"frequency_cm-1": 381, "symmetry": "A″", "area_percent_of_strongest": 9, "kinetic_energy_and_motion": "O 56%, Cl 36%; bends BS₄O₁₂Cl₄ groups"}, {"frequency_cm-1": 390, "symmetry": "A″", "area_percent_of_strongest": 2, "kinetic_energy_and_motion": "O 49%, Cl 46%; bends BS₄O₁₂Cl₄ groups"}, {"frequency_cm-1": 392, "symmetry": "A′", "area_percent_of_strongest": 100, "kinetic_energy_and_motion": "O 50%, Cl 44%; bends BS₄O₁₂Cl₄ groups"}, {"frequency_cm-1": 398, "symmetry": "A″", "area_percent_of_strongest": 13, "kinetic_energy_and_motion": "Cl 53%, O 41%; bends BS₄O₁₂Cl₄ groups"}, {"frequency_cm-1": 399, "symmetry": "A′", "area_percent_of_strongest": 83, "kinetic_energy_and_motion": "Cl 52%, O 41%; bends BS₄O₁₂Cl₄ groups"}, {"frequency_cm-1": 408, "symmetry": "A′", "area_percent_of_strongest": 43, "kinetic_energy_and_motion": "Cl 58%, O 37%"}, {"frequency_cm-1": 408, "symmetry": "A″", "area_percent_of_strongest": 16, "kinetic_energy_and_motion": "Cl 57%, O 38%"}, {"frequency_cm-1": 423, "symmetry": "A′", "area_percent_of_strongest": 10, "kinetic_energy_and_motion": "O 46%, Cl 42%; bends BS₄O₁₂Cl₄ groups"}, {"frequency_cm-1": 425, "symmetry": "A″", "area_percent_of_strongest": 8, "kinetic_energy_and_motion": "O 48%, Cl 40%; bends BS₄O₁₂Cl₄ groups"}, {"frequency_cm-1": 438, "symmetry": "A″", "area_percent_of_strongest": 3, "kinetic_energy_and_motion": "O 71%, Cl 17%; bends BS₄O₁₂Cl₄ groups"}, {"frequency_cm-1": 439, "symmetry": "A′", "area_percent_of_strongest": 19, "kinetic_energy_and_motion": "O 69%, Cl 18%; bends BS₄O₁₂Cl₄ groups"}, {"frequency_cm-1": 485, "symmetry": "A″", "area_percent_of_strongest": "<1", "kinetic_energy_and_motion": "O 71%, S 19%; bends BS₄O₁₂Cl₄ groups"}, {"frequency_cm-1": 486, "symmetry": "A′", "area_percent_of_strongest": 2, "kinetic_energy_and_motion": "O 71%, S 19%; bends BS₄O₁₂Cl₄ groups"}, {"frequency_cm-1": 491, "symmetry": "A′", "area_percent_of_strongest": 1, "kinetic_energy_and_motion": "O 70%, S 18%; bends BS₄O₁₂Cl₄ groups"}, {"frequency_cm-1": 492, "symmetry": "A″", "area_percent_of_strongest": 1, "kinetic_energy_and_motion": "O 72%, S 17%; bends BS₄O₁₂Cl₄ groups"}, {"frequency_cm-1": 507, "symmetry": "A′", "area_percent_of_strongest": "<1", "kinetic_energy_and_motion": "O 66%, S 27%; bends BS₄O₁₂Cl₄ groups"}, {"frequency_cm-1": 515, "symmetry": "A″", "area_percent_of_strongest": 12, "kinetic_energy_and_motion": "O 66%, S 26%; bends BS₄O₁₂Cl₄ groups"}, {"frequency_cm-1": 531, "symmetry": "A″", "area_percent_of_strongest": "<1", "kinetic_energy_and_motion": "O 77%, S 22%; bends BS₄O₁₂Cl₄ groups"}, {"frequency_cm-1": 534, "symmetry": "A′", "area_percent_of_strongest": 3, "kinetic_energy_and_motion": "O 78%, S 21%; bends BS₄O₁₂Cl₄ groups"}, {"frequency_cm-1": 554, "symmetry": "A′", "area_percent_of_strongest": 4, "kinetic_energy_and_motion": "O 62%, S 32%; bends BS₄O₁₂Cl₄ groups"}, {"frequency_cm-1": 556, "symmetry": "A″", "area_percent_of_strongest": 2, "kinetic_energy_and_motion": "O 62%, S 32%; bends BS₄O₁₂Cl₄ groups"}, {"frequency_cm-1": 565, "symmetry": "A″", "area_percent_of_strongest": 1, "kinetic_energy_and_motion": "O 63%, S 30%; bends BS₄O₁₂Cl₄ groups"}, {"frequency_cm-1": 566, "symmetry": "A′", "area_percent_of_strongest": 7, "kinetic_energy_and_motion": "O 61%, S 32%; bends BS₄O₁₂Cl₄ groups"}, {"frequency_cm-1": 584, "symmetry": "A′", "area_percent_of_strongest": "<1", "kinetic_energy_and_motion": "S 50%, O 44%; bends BS₄O₁₂Cl₄ groups"}, {"frequency_cm-1": 594, "symmetry": "A″", "area_percent_of_strongest": "<1", "kinetic_energy_and_motion": "S 48%, O 45%; bends BS₄O₁₂Cl₄ groups"}, {"frequency_cm-1": 602, "symmetry": "A′", "area_percent_of_strongest": 18, "kinetic_energy_and_motion": "S 53%, O 42%"}, {"frequency_cm-1": 609, "symmetry": "A′", "area_percent_of_strongest": 2, "kinetic_energy_and_motion": "O 59%, S 36%; bends BS₄O₁₂Cl₄ groups"}, {"frequency_cm-1": 609, "symmetry": "A″", "area_percent_of_strongest": 1, "kinetic_energy_and_motion": "O 49%, S 48%"}, {"frequency_cm-1": 615, "symmetry": "A″", "area_percent_of_strongest": 1, "kinetic_energy_and_motion": "O 60%, S 33%; bends BS₄O₁₂Cl₄ groups"}, {"frequency_cm-1": 634, "symmetry": "A′", "area_percent_of_strongest": 37, "kinetic_energy_and_motion": "O 49%, S 46%; bends BS₄O₁₂Cl₄ groups"}, {"frequency_cm-1": 636, "symmetry": "A″", "area_percent_of_strongest": 6, "kinetic_energy_and_motion": "S 53%, O 42%"}, {"frequency_cm-1": 648, "symmetry": "A′", "area_percent_of_strongest": 3, "kinetic_energy_and_motion": "O 70%, S 26%; bends BS₄O₁₂Cl₄ groups"}, {"frequency_cm-1": 654, "symmetry": "A″", "area_percent_of_strongest": "<1", "kinetic_energy_and_motion": "O 68%, S 28%; bends BS₄O₁₂Cl₄ groups"}, {"frequency_cm-1": 671, "symmetry": "A′", "area_percent_of_strongest": 18, "kinetic_energy_and_motion": "O 68%, S 31%; stretches B–O symmetrically"}, {"frequency_cm-1": 672, "symmetry": "A″", "area_percent_of_strongest": 1, "kinetic_energy_and_motion": "O 65%, S 34%; stretches B–O symmetrically"}, {"frequency_cm-1": 884, "symmetry": "A′", "area_percent_of_strongest": "<1", "kinetic_energy_and_motion": "O 44%, B 31%, S 24%; stretches S–O"}, {"frequency_cm-1": 888, "symmetry": "A″", "area_percent_of_strongest": 2, "kinetic_energy_and_motion": "O 40%, B 37%, S 23%"}, {"frequency_cm-1": 906, "symmetry": "A″", "area_percent_of_strongest": 2, "kinetic_energy_and_motion": "O 72%, S 20%; stretches S–O"}, {"frequency_cm-1": 906, "symmetry": "A′", "area_percent_of_strongest": 3, "kinetic_energy_and_motion": "O 71%, S 19%; stretches S–O"}, {"frequency_cm-1": 910, "symmetry": "A′", "area_percent_of_strongest": 5, "kinetic_energy_and_motion": "O 65%, S 20%; stretches S–O"}, {"frequency_cm-1": 912, "symmetry": "A″", "area_percent_of_strongest": 6, "kinetic_energy_and_motion": "O 63%, S 20%, B 17%; stretches S–O"}, {"frequency_cm-1": 935, "symmetry": "A′", "area_percent_of_strongest": "<1", "kinetic_energy_and_motion": "O 57%, B 39%; stretches B–O antisymmetrically"}, {"frequency_cm-1": 944, "symmetry": "A″", "area_percent_of_strongest": 3, "kinetic_energy_and_motion": "O 66%, B 28%"}, {"frequency_cm-1": 967, "symmetry": "A″", "area_percent_of_strongest": "<1", "kinetic_energy_and_motion": "B 63%, O 35%; stretches B–O antisymmetrically"}, {"frequency_cm-1": 970, "symmetry": "A′", "area_percent_of_strongest": 1, "kinetic_energy_and_motion": "B 59%, O 39%; stretches B–O antisymmetrically"}, {"frequency_cm-1": 983, "symmetry": "A′", "area_percent_of_strongest": 3, "kinetic_energy_and_motion": "B 60%, O 38%; stretches B–O antisymmetrically"}, {"frequency_cm-1": 985, "symmetry": "A″", "area_percent_of_strongest": 1, "kinetic_energy_and_motion": "B 61%, O 37%; stretches B–O antisymmetrically"}, {"frequency_cm-1": 1054, "symmetry": "A′", "area_percent_of_strongest": 56, "kinetic_energy_and_motion": "O 88%; stretches S–O"}, {"frequency_cm-1": 1055, "symmetry": "A″", "area_percent_of_strongest": 11, "kinetic_energy_and_motion": "O 89%; stretches S–O"}, {"frequency_cm-1": 1196, "symmetry": "A′", "area_percent_of_strongest": 5, "kinetic_energy_and_motion": "O 72%, S 25%; stretches S–O symmetrically"}, {"frequency_cm-1": 1201, "symmetry": "A″", "area_percent_of_strongest": 4, "kinetic_energy_and_motion": "O 72%, S 26%; stretches S–O symmetrically"}, {"frequency_cm-1": 1205, "symmetry": "A′", "area_percent_of_strongest": 3, "kinetic_energy_and_motion": "O 71%, S 26%; stretches S–O symmetrically"}, {"frequency_cm-1": 1205, "symmetry": "A″", "area_percent_of_strongest": 2, "kinetic_energy_and_motion": "O 70%, S 27%; stretches S–O symmetrically"}, {"frequency_cm-1": 1207, "symmetry": "A′", "area_percent_of_strongest": 6, "kinetic_energy_and_motion": "O 71%, S 26%; stretches S–O symmetrically"}, {"frequency_cm-1": 1209, "symmetry": "A″", "area_percent_of_strongest": 7, "kinetic_energy_and_motion": "O 70%, S 27%; stretches S–O symmetrically"}, {"frequency_cm-1": 1216, "symmetry": "A″", "area_percent_of_strongest": 2, "kinetic_energy_and_motion": "O 70%, S 29%; stretches S–O symmetrically"}, {"frequency_cm-1": 1220, "symmetry": "A′", "area_percent_of_strongest": 54, "kinetic_energy_and_motion": "O 70%, S 30%; stretches S–O symmetrically"}, {"frequency_cm-1": 1380, "symmetry": "A′", "area_percent_of_strongest": 3, "kinetic_energy_and_motion": "O 55%, S 45%; stretches S–O antisymmetrically"}, {"frequency_cm-1": 1383, "symmetry": "A″", "area_percent_of_strongest": 2, "kinetic_energy_and_motion": "O 55%, S 45%; stretches S–O antisymmetrically"}, {"frequency_cm-1": 1385, "symmetry": "A′", "area_percent_of_strongest": 5, "kinetic_energy_and_motion": "O 55%, S 45%; stretches S–O antisymmetrically"}, {"frequency_cm-1": 1389, "symmetry": "A′", "area_percent_of_strongest": 5, "kinetic_energy_and_motion": "O 55%, S 45%; stretches S–O antisymmetrically"}, {"frequency_cm-1": 1390, "symmetry": "A″", "area_percent_of_strongest": 5, "kinetic_energy_and_motion": "O 55%, S 45%; stretches S–O antisymmetrically"}, {"frequency_cm-1": 1400, "symmetry": "A″", "area_percent_of_strongest": 2, "kinetic_energy_and_motion": "O 55%, S 45%; stretches S–O antisymmetrically"}, {"frequency_cm-1": 1408, "symmetry": "A′", "area_percent_of_strongest": 3, "kinetic_energy_and_motion": "O 55%, S 45%; stretches S–O antisymmetrically"}, {"frequency_cm-1": 1414, "symmetry": "A″", "area_percent_of_strongest": 5, "kinetic_energy_and_motion": "O 55%, S 45%; stretches S–O antisymmetrically"}], "optical_modes_by_where_symmetry_allows_them": {"Raman and infrared": "64A′ + 65A″"}, "mean_electronic_permittivity": 2.19}, "structure": {"cell": {"a": 8.198, "b": 20.375, "c": 10.547, "beta": 108.9}, "sites": [["K", "4a", 0.0039, 0.0834, 0.0042], ["B", "4a", 0.0678, 0.3792, 0.9044], ["S", "4a", 0.1638, 0.3514, 0.6902], ["S", "4a", 0.3415, 0.0204, 0.3581], ["S", "4a", 0.3576, 0.4082, 0.1045], ["S", "4a", 0.4071, 0.2242, 0.4675], ["Cl", "4a", 0.0695, 0.1461, 0.6269], ["Cl", "4a", 0.1645, 0.246, 0.3521], ["Cl", "4a", 0.4298, 0.1751, 0.0608], ["Cl", "4a", 0.4723, 0.0465, 0.7881], ["O", "4a", 0.1126, 0.3986, 0.7859], ["O", "4a", 0.2183, 0.3608, 0.0199], ["O", "4a", 0.235, 0.0565, 0.2457], ["O", "4a", 0.2439, 0.2936, 0.7576], ["O", "4a", 0.2652, 0.0136, 0.9428], ["O", "4a", 0.2453, 0.39, 0.6153], ["O", "4a", 0.3407, 0.4155, 0.2343], ["O", "4a", 0.3687, 0.4652, 0.029], ["O", "4a", 0.4004, 0.1895, 0.5829], ["O", "4a", 0.4555, 0.1782, 0.3689], ["O", "4a", 0.4866, 0.064, 0.4475], ["O", "4a", 0.5045, 0.2835, 0.4829]], "relaxed_in": "r²SCAN", "starting_structure": "a calculated one from the Materials Project"}, "ground_state": {"method": "r²SCAN", "program": "dft", "energy_above_hull_meV_per_atom": 5, "magnetic_order": "none"}, "notes_on_the_results": {"notes": ["Its lines under 50 cm⁻¹ aren't counted among the strongest, in the shares or in the efficiencies. They lie close to the laser's own line, and their areas go nearly as the inverse square of an unsure frequency. As calculated, and in percent of the strongest line above 50 cm⁻¹, those areas are 296 at 14, 97 at 26, 37 at 29, 42 at 30, 4 at 32, 12 at 35, 119 at 36, 7 at 38, 25 at 39, 8 at 45, 21 at 45 and 2 at 48 cm⁻¹.", "The line at 399 cm⁻¹ is 83% as strong as the strongest, so a small error could make them change places.", "In the vibration at 392 cm⁻¹, with the largest move of an atom taken as 0.1 Å, the first-order changes of length include +0.01 to +0.02 Å for B–O (1.46 to 1.48 Å long), −0.03 to +0.09 Å for S–Cl (2.01 to 2.03 Å long, and changing most at 2.02) and −0.03 to +0.02 Å for K–O (2.69 to 2.82 Å long, and changing most at 2.82).", "For the three strongest lines above 50 cm⁻¹, the sites with at least 15% of the kinetic energy are: Cl2 (25%) and Cl1 (17%) in the A′ line at 392 cm⁻¹; Cl3 (39%) and O1 (18%) in the A′ line at 399 cm⁻¹; O10 (23%), O1 (17%), O11 (17%) and O2 (16%) in the A′ line at 1054 cm⁻¹. An element's sites are numbered in the structure's order.", "The lowest frequency is too near zero to tell whether the crystal would distort, since for such a vibration a real one under 25 cm⁻¹ can't be told from an imaginary one.", "Polar modes are given at their transverse frequencies, with only the Raman area that is scattered within about 15 cm⁻¹ of those. Their longitudinal and oblique waves scatter at other frequencies, up to 1419 cm⁻¹, and are left out of the lines, the total and the shares."]}, "run_times": {"this_property": ["r²SCAN DFPT Γ-point phonons, permittivity and Born charges with their ground state (44 atoms, 12 k-points, further k-points of its own for the field's response): 5.8 min on 16 vCPUs (Intel Xeon).", "r²SCAN DFPT Raman tensors and χ⁽²⁾ with their ground state (44 atoms, 2×2×2 k-mesh, 18-point k-mesh for the density and further k-points of its own for the field's response): 4.3 min on 16 vCPUs (Intel Xeon).", "Together these used 2.7 vCPU-hours."]}}